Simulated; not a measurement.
{"formula": "Sr2CuSi2O7", "space_group": "P-42_1m", "property": "orbital make-up of the electronic states", "method": {"name": "r²SCAN, with Löwdin's projections of the states", "program": "our DFT code", "known_error": "In our tests on 61 crystals, our DFT code and VASP agreed within 0.05 eV on a centre and 1 point on a share nine times in ten, but another choice of orbitals often changes a share by 10 to 60% of itself, and typically moves a centre by 0.1 eV, or by 0.3 for an early metal's d and 0.7 for a metal's p."}, "notes": ["Our DFT code projects the states on free atoms' orbitals, made orthogonal by Löwdin's method, and our own script averages over energy, so counts and shares are approximate.", "A shell's centre is the mean energy of the middle 80% of its filled states, over all its element's atoms, and its marks are the means around their 10% and 90% points. Its count includes its share of the bonds, so a formally empty shell has one too.", "What a shell has below the lowest energy that is counted, as in the 2s bands of N, O and F, is left out, so its count can be short.", "Energies are from the valence-band top, and states are counted down to −12 eV. A shell may have gaps between its marks, so its centre is a mean and needn't be a level. Weight in a distant band can pull a mark far out, and the centre too.", "The shares of the highest filled and the lowest empty state are means over any states that are degenerate with them. Those within 0.3 eV can differ, since a flatter band nearby can outweigh that state.", "The rest of the states lies in shells that aren't named, such as most elements' outer s, or in no orbital, as between the atoms. Most metals' empty p shells aren't projected on, so their neighbours' counts and shares take in part of that weight.", "The empty d shell of Sr is projected on for the shares, and not for the counts.", "The d shell of Sr is wide enough to take in part of the neighbours' states, so its weight in the filled states can be too high.", "The remaining notes are on the crystal's structure and ground state.", "r²SCAN can choose the wrong magnetic order, or give one to a crystal that really has none."], "caution": "The crystal's structure or ground state is in some doubt; see the notes after the results.", "values": {"filled_shells": {"Cu 3d": {"electrons_per_atom": 9.2, "centre_eV": -1.67, "lower_mark_eV": -4.5, "upper_mark_eV": -0.2}, "Si 3p": {"electrons_per_atom": 0.9, "centre_eV": -4.74, "lower_mark_eV": -6.9, "upper_mark_eV": -2.4}, "O 2p": {"electrons_per_atom": 5.2, "centre_eV": -3.26, "lower_mark_eV": -5.9, "upper_mark_eV": -1.3}}, "shares_within_0.3_eV_of_the_valence_band_top_percent": {"Cu 3d": 63, "O 2p": 33, "the rest": 3}, "shares_within_0.3_eV_of_the_conduction_band_bottom_percent": {"Cu 3d": 67, "O 2p": 28, "Sr 4d": 1, "Si 3p": 1, "the rest": 4}, "shares_of_the_highest_filled_state_percent": {"Cu 3d": 57, "O 2p": 40, "the rest": 3}, "shares_of_the_lowest_empty_state_percent": {"Cu 3d": 67, "O 2p": 27, "Sr 4d": 2, "Si 3p": 1, "the rest": 4}}, "structure": {"cell": {"a": 8.126, "c": 5.048}, "sites": [["Sr", "4e", 0.1662, 0.6662, 0.4919], ["Cu", "2a", 0, 0, 0], ["Si", "4e", 0.3637, 0.8637, 0.0363], ["O", "2c", 0, 0.5, 0.8488], ["O", "4e", 0.3651, 0.8651, 0.7194], ["O", "8f", 0.081, 0.1931, 0.8219]], "relaxed_in": "r²SCAN", "starting_structure": "a calculated one from the Materials Project"}, "ground_state": {"method": "r²SCAN", "program": "our DFT code", "energy_above_hull_meV_per_atom": 37, "magnetic_order": "antiferromagnetic"}, "notes_on_the_results": {"notes": ["The remaining notes are on the crystal's structure and ground state.", "Without a U, the gap in r²SCAN of a compound with moments on an open d shell can be several times too narrow."]}, "run_times": {"this_property": ["Our DFT code, r²SCAN single point with density of states, 2 runs (24 atoms, 45 k-points, 539-point k-mesh for the density of states, spin-polarised): 78 to 81 s each on 16 vCPUs (AMD EPYC).", "Of these, the runs added for the analysis of the shells (methods run: r²SCAN) used 21 vCPU-minutes.", "Of these, the runs added for the analysis of the band edges (methods run: r²SCAN) used 22 vCPU-minutes.", "A calculation may also rest on runs that weren't added for it."]}}